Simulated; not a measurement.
{"formula": "KNa4SnSb3", "space_group": "P2_1/c", "property": "relaxed structure and formation energy", "method": {"name": "r²SCAN+rVV10", "program": "dft"}, "notes": ["A learned potential took the relaxation's first steps, and DFT finished it. No distortion of lower symmetry was looked for, except any that an order of spins or orbitals brings, so the crystal may be unstable against one.", "The values with spin–orbit coupling rest on a further run, with no atom moved. All the others leave it out.", "The hull is built from a list of measured and predicted phases of these elements, in the same method. Most of those were relaxed by a learned potential and then loosely by DFT, which in a few left the potential's cell as it was.", "A label such as Na1 counts that element's sites, in the structure's order.", "Our list of phases has no other structure of this formula, so none was compared.", "Without spin–orbit coupling, a narrow gap in r²SCAN+rVV10 of a compound of Sb, Te, Hg or Tl can be too wide as well as too narrow.", "With spin–orbit coupling a gap in r²SCAN+rVV10 is usually too narrow, so it needn't be nearer the real one than the gap without."], "caution": "Some of these results are doubtful; see the notes after them.", "structure": {"cell": {"a": 9.113, "b": 8.237, "c": 17.21, "beta": 121.56}, "sites": [["K", "4e", 0.0905, 0.0225, 0.4128], ["Na", "4e", 0.1614, 0.1629, 0.082], ["Na", "4e", 0.1702, 0.6268, 0.7414], ["Na", "4e", 0.2272, 0.5489, 0.4066], ["Na", "4e", 0.4304, 0.5074, 0.2584], ["Sn", "4e", 0.4799, 0.1528, 0.4098], ["Sb", "4e", 0.1656, 0.2399, 0.7606], ["Sb", "4e", 0.2311, 0.7117, 0.585], ["Sb", "4e", 0.4864, 0.201, 0.5775]], "relaxed_in": "r²SCAN+rVV10", "before_relaxation": {"source": "a calculated one from the Materials Project", "space_group": "P2_1/c", "cell": {"a": 9.262, "b": 8.392, "c": 17.431, "beta": 121.62}, "sites": [["K", "4e", 0.0877, 0.0245, 0.4129], ["Na", "4e", 0.1624, 0.1609, 0.0829], ["Na", "4e", 0.1717, 0.6261, 0.7414], ["Na", "4e", 0.2263, 0.5515, 0.4052], ["Na", "4e", 0.428, 0.5031, 0.2585], ["Sn", "4e", 0.4787, 0.1517, 0.4099], ["Sb", "4e", 0.1642, 0.2404, 0.7609], ["Sb", "4e", 0.2331, 0.7113, 0.5849], ["Sb", "4e", 0.4849, 0.1996, 0.5775]]}}, "values": {"formation_energy_eV_per_atom": -0.505, "energy_above_hull_meV_per_atom": 3, "cohesive_energy_eV_per_atom": 2.43, "band_gap_eV": 0.62, "gap_is_direct": false, "least_direct_gap_eV": 0.84, "density_g_per_cm3": 3.71, "volume_Å3_per_atom": 30.57, "magnetic_order": "none", "formation_energy_with_spin_orbit_eV_per_atom": -0.506, "band_gap_with_spin_orbit_eV": 0.49, "least_direct_gap_with_spin_orbit_eV": 0.77, "dimensions_of_bonding": 3, "is_polar": false, "nearest_neighbours_Å": {"Sn–Sb": 2.81, "Na–Sb": 3.1, "K–Sb": 3.43}, "neighbours": {"K": "5 Sb at 3.43 to 3.67 Å, 6 Na at 3.60 to 4.11 Å, 2 Sn at 3.73 and 3.77 Å and 1 K at 4.13 Å [1 more Sb at 4.20 Å]", "Na1": "4 Sb at 3.15 to 3.23 Å, 6 Na at 3.51 to 3.94 Å and 2 K at 3.69 and 3.78 Å", "Na2": "4 Sb at 3.10 to 3.21 Å, 5 Na at 3.47 to 3.80 Å, 2 K at 3.60 and 3.80 Å and 1 Sn at 3.62 Å", "Na3 and Na4": "5 Sb at 3.17 to 3.89 Å, 5 Na at 3.47 to 3.94 Å, 2 Sn at 3.60 to 3.98 Å and 1 K at 4.07 to 4.11 Å [more Sb from 4.39 Å]", "Sn": "4 Sb at 2.81 to 2.93 Å, 4 Na (1 at 3.60, 1 at 3.62 and 2 at 3.78 Å) and 2 K at 3.73 and 3.77 Å [1 more Na at 3.98 Å]", "Sb1 and Sb2": "1 Sn at 2.81 to 2.82 Å, 6 Na at 3.10 to 3.65 Å and 2 K at 3.43 to 3.67 Å", "Sb3": "2 Sn at 2.88 and 2.93 Å, 6 Na at 3.11 to 3.89 Å and 1 K at 3.54 Å [1 more K at 4.20 Å]"}, "shortest_distances_of_other_pairs_Å": {"Sn–Sn": 3.86}, "lowest_mixture_of_other_formulas": [{"formula": "Na5SnSb3", "space_group": "P2_1/c", "share_of_atoms": 0.667, "formation_energy_eV_per_atom": -0.479, "structure_is_from": "the Materials Project"}, {"formula": "K3Na2SnSb3", "space_group": "Ibca", "share_of_atoms": 0.333, "formation_energy_eV_per_atom": -0.567, "structure_is_by_analogy": true}], "energy_above_that_mixture_meV_per_atom": 3}, "notes_on_the_results": {"notes": ["With a gap as narrow as this crystal's, r²SCAN+rVV10 can put the wrong valley lowest, as it does in Ge.", "The formation energy is relative to bcc K, bcc Na, grey Sn and rhombohedral Sb.", "The relaxed crystal is itself among the listed phases, one from the Materials Project, and the Materials Project or the COD lists a sample in its space group.", "No moments survive from a start with parallel spins.", "The band gap is indirect, from Γ to a point near k = (0, 0.43, 0). The least direct gap lies at a point near k = (0, 0.43, 0). Here k is in the reciprocal axes of the conventional cell.", "Its band edges weren't searched for again with spin–orbit coupling, so its gap with that may be too wide."], "on_the_method": {"known_error": "On compounds with a large volume per atom in our tests, it missed measured formation enthalpies by 0.06 eV per atom and volumes by 1.7% on average. Its competing phases and elements may have used any of our builds. Put on one zero, their energies agreed within 0.13 meV per atom in nine of ten, but about one magnetic run in fifty ended in another state."}}, "run_times": {"relaxation_and_ground_state": ["The learned potential PET-MAD, first guess at the structure, which DFT may not use (36 atoms): 15 s on 4 vCPUs (Intel Xeon).", "r²SCAN+rVV10 single point, 3 runs (36 atoms): from 12 s (18 k-points) to 24 s (8 k-points, spin-polarised) on 16 vCPUs (AMD EPYC), summing to 54 s.", "r²SCAN+rVV10 relaxation (36 atoms, 18 k-points, 6 steps): 28 s on 16 vCPUs (AMD EPYC).", "r²SCAN+rVV10 single point with band energies, 3 runs (36 atoms, 24 k-points): from 19 s (bands at 9 k-points) to 52 s (bands at 73 k-points) on 16 vCPUs (AMD EPYC), summing to 97 s.", "r²SCAN+rVV10+SOC single point with band energies (36 atoms, 18 k-points, bands at 13 k-points): 66 s on 16 vCPUs (AMD EPYC).", "Together these used 66 vCPU-minutes."]}}